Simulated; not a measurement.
{"material": "I4₁/amd Mo₂N(001) on P-6m2 ZrTe(10-10)", "family": "joints between two conductors", "design": {"substrate": "ZrTe", "film": "Mo2N", "fit": 1}, "method": "One abrupt interface between two stoichiometric slabs in vacuum, at 0 K, with the film strained to the substrate. Indices are on the axes of each space group's standard setting. Each crystal was relaxed beforehand in r²SCAN+rVV10 in VASP. The learned potential PET-MAD ranked its faces and endings, and with D3 chose the arrangement, and but for magnetic metals and some other magnets set the film's thinning and inner displacements and each slab's far face, which DFT holds as they are. On earlier builds of our DFT code (PAW, 480 eV, dipole correction), r²SCAN+rVV10 first relaxed up to 6 Å on each side of the interface, and the same atoms of each slab alone, for up to three pairs of endings. The values are those of the pair with the highest work of separation less the cost of its two cuts, which is the potential's less what the bare slabs gain in DFT.", "check_against_measurements": {"summary": "The works were compared with published values for 30 pairs. The 6 pairs of solid elements, whose values rest on estimated surface energies, were 0.27 J/m² off (root mean square), but the 24 of a metal on a carbide, nitride or boride, mostly measured as liquid drops and then raised by 28% (the median by which the solid metals' calculated surface energies exceed their liquids' measured surface tensions), were 1.3 J/m² too high on average, and their differences hardly beat predicting none (1.15 against 1.26 J/m²). The work functions of 41 faces, nearly all of elements, were 0.31 eV off, and 0.11 eV too low on average. Works between other compounds, and the distance, are unchecked. About a fifth of the library was added after this comparison: most of its magnets, ordered alloys and semimetals, every crystal of over 24 atoms, and those with Pr, Nd or a noble gas.", "properties": {"work of separation": {"bar": "missed, with an error in a change of 1.18 J/m², against a bar of 0.45 and 1.44 for predicting no change", "least_change_taken_as_resolved": "1.45 J/m²"}, "contact potential": {"bar": "missed, with an error in a change of 0.41 eV, against a bar of 0.30 and 0.82 for predicting no change", "least_change_taken_as_resolved": "0.45 eV"}}}, "warnings": ["Nothing tests how far the two crystals would react in time, or whether this interface could be grown. Other faces, endings or oxygen contents can give very different values."], "caution": "Some of these results are doubtful; see the notes after them.", "substrate": {"formula": "ZrTe", "space_group": "P-6m2", "lattice_lengths_A": [3.785, 3.785, 3.873], "face": "(10-10)", "cells_in_the_ending": 1, "outer_planes_before_relaxing": "Te, Zr at 1.1 Å", "on_the_relaxed_bare_face": "each element's outermost atom lies at a depth of 0.0 Å for Te and 1.2 Å for Zr", "bare_work_function_eV": 4.61}, "film": {"formula": "Mo2N", "space_group": "I4_1/amd", "lattice_lengths_A": [4.255, 4.255, 7.913], "face": "(001)", "cells_in_the_ending": 1, "outer_planes_before_relaxing": "Mo₂N, Mo₂N at 2.1 Å", "on_the_relaxed_bare_face": "each element's outermost atom lies at a depth of 0.0 Å for N and 0.3 Å for Mo", "note": "The lattice lengths are the unstrained crystal's, and the bare levels the strained film's.", "bare_work_function_eV": 3.64}, "fit": "4 cells of Mo₂N(001) on 5 of ZrTe(10-10), with [010] along [2-423], in 73.3 Å² and 112 atoms; the film is strained by +1.8% and −0.5% in the plane and +0.8% along its normal", "values": {"work_of_separation_J_per_m2": 1.28, "shortest_distance_across_A": 2.77, "contact_potential_eV": -0.97}, "standard_errors": {}, "definitions": {"work_of_separation_J_per_m2": "The energy to part the interface into two relaxed slabs, with the film still strained.", "shortest_distance_across_A": "The shortest distance between an atom of the substrate and one of the film.", "contact_potential_eV": "The film's work function less the substrate's, on the bare faces that join."}, "search": ["the learned potential PET-MAD, with D3's dispersion, relaxed 32 placings, and has a work of separation of 1.42 J/m² for this one", "ZrTe ends, before relaxing and in one cell of its face, in Te, Zr at 1.1 Å", "Mo₂N ends, before relaxing and in one cell of its face, in Mo₂N, Mo₂N at 2.1 Å"], "other_endings": [], "bonding": "shortest distance across 2.77 Å (Mo–Te, the film's atom first); contacts within 1.17 times their covalent radii and 0.7 Å of both atoms' shortest: Mo–Te 12.3 per nm² at 2.77–3.41 Å, Mo–Zr 1.4 per nm² at 3.78 Å", "structure": {"cell_A": [[-7.571, 3.873, 0.0], [-3.785, -7.747, 0.0], [0.0, 0.0, 38.4]], "symbols": "Zr Te Zr Te Zr Te Zr Te Zr Te Zr Te Zr Te Zr Te Zr Te Zr Te Zr Te Zr Te Zr Te Zr Te Zr Te Zr Te Zr Te Zr Te Zr Te Zr Te Mo N Mo Mo N Mo Mo N Mo Mo N Mo Mo N Mo Mo N Mo Mo N Mo Mo N Mo Mo N Mo Mo N Mo Mo N Mo Mo N Mo Mo N Mo Mo N Mo Mo N Mo Mo N Mo Mo N Mo Mo N Mo Mo N Mo Mo N Mo Mo N Mo Mo N Mo Mo N Mo Mo N Mo", "substrate_atoms": 40, "positions_from_the_learned_potential_A": [[-5.69, -3.87, 7.53], [-3.8, -1.94, 8.28], [-7.57, -3.87, 10.49], [-5.68, -1.94, 11.61], [-5.68, -3.88, 13.79], [-3.79, -1.95, 14.86], [-7.58, -3.88, 17.03], [-5.75, -1.99, 18.25], [-5.69, 0.0, 7.53], [-3.8, 1.94, 8.28], [-7.57, -0.0, 10.49], [-5.68, 1.94, 11.61], [-5.68, 0.0, 13.79], [-3.8, 1.93, 14.88], [-7.48, 0.05, 17.01], [-5.61, 2.0, 18.3], [-1.9, -3.87, 7.53], [-7.58, 1.94, 8.28], [-3.79, -3.87, 10.49], [-1.9, -1.94, 11.61], [-9.46, -0.0, 13.78], [-7.56, 1.95, 14.86], [-3.87, -3.86, 17.04], [-1.91, -1.94, 18.12], [-1.9, 0.0, 7.53], [-3.8, -5.81, 8.28], [-3.79, -0.0, 10.49], [-5.68, -5.81, 11.61], [-1.9, 0.0, 13.78], [-3.78, -5.81, 14.88], [-3.87, -0.03, 17.01], [-5.69, -5.98, 18.12], [-9.48, -3.87, 7.53], [-7.58, -1.94, 8.28], [-0.0, -0.0, 10.49], [-9.47, -1.94, 11.61], [-9.45, -3.86, 13.79], [-7.56, -1.93, 14.88], [-11.26, -3.9, 17.05], [-9.41, -1.76, 18.09], [-5.76, -5.08, 30.59], [-3.08, 0.81, 30.87], [-6.84, -2.12, 30.53], [-3.97, -6.0, 28.85], [-5.89, -5.04, 28.59], [-4.97, -3.09, 28.71], [-1.13, -0.21, 26.68], [-3.99, -6.03, 26.76], [-5.86, -5.03, 26.52], [-3.03, 0.76, 24.87], [-1.12, -0.15, 24.62], [-7.73, -4.01, 24.71], [-5.86, -5.02, 22.72], [-3.04, 0.79, 22.81], [-6.76, -2.0, 22.51], [-3.97, -5.94, 20.8], [-5.77, -4.75, 20.7], [-4.81, -2.82, 20.76], [-9.55, -3.14, 30.59], [-6.87, 2.74, 30.87], [-3.06, -4.05, 30.53], [-7.75, -4.07, 28.85], [-9.68, -3.11, 28.59], [-8.75, -1.15, 28.71], [-4.91, 1.72, 26.68], [-7.77, -4.09, 26.76], [-9.65, -3.09, 26.52], [-6.82, 2.7, 24.86], [-4.9, 1.78, 24.61], [-3.95, -5.94, 24.71], [-9.66, -3.06, 22.7], [-6.82, 2.74, 22.81], [-2.97, -3.96, 22.51], [-7.72, -4.0, 20.84], [-9.6, -3.0, 20.67], [-8.63, -1.05, 20.76], [-3.87, -1.2, 30.59], [-4.98, -3.07, 30.87], [-4.95, 1.76, 30.53], [-2.07, -2.13, 28.85], [-4.0, -1.17, 28.59], [-3.07, 0.78, 28.71], [-3.02, -4.09, 26.68], [-2.09, -2.15, 26.76], [-3.97, -1.15, 26.52], [-4.92, -3.11, 24.86], [-3.0, -4.02, 24.62], [-5.84, -0.13, 24.71], [-3.99, -1.13, 22.67], [-4.9, -3.08, 22.79], [-4.85, 1.87, 22.51], [-2.04, -2.05, 20.87], [-3.84, -0.91, 20.61], [-2.89, 1.03, 20.75], [-7.66, 0.73, 30.59], [-8.76, -1.13, 30.87], [-1.16, -0.18, 30.53], [-5.86, -0.19, 28.85], [-7.79, 0.77, 28.59], [-6.86, 2.72, 28.71], [-6.8, -2.15, 26.68], [-5.88, -0.22, 26.76], [-7.76, 0.78, 26.52], [-8.71, -1.18, 24.87], [-6.79, -2.09, 24.61], [-2.05, -2.07, 24.7], [-7.72, 0.79, 22.67], [-8.69, -1.13, 22.82], [-1.07, -0.03, 22.52], [-5.85, -0.15, 20.78], [-7.72, 0.89, 20.6], [-6.72, 2.83, 20.77]], "relaxed_positions_A": [[-5.69, -3.87, 7.53], [-3.8, -1.94, 8.28], [-7.57, -3.87, 10.49], [-5.68, -1.94, 11.61], [-5.68, -3.89, 13.79], [-3.8, -1.96, 14.87], [-7.58, -3.89, 17.09], [-5.72, -1.97, 18.26], [-5.69, 0.0, 7.53], [-3.8, 1.94, 8.28], [-7.57, -0.0, 10.49], [-5.68, 1.94, 11.61], [-5.68, -0.0, 13.8], [-3.8, 1.94, 14.88], [-7.54, 0.02, 17.0], [-5.67, 1.98, 18.29], [-1.9, -3.87, 7.53], [-7.58, 1.94, 8.28], [-3.79, -3.87, 10.49], [-1.9, -1.94, 11.61], [-9.46, -0.01, 13.79], [-7.57, 1.95, 14.87], [-3.86, -3.87, 17.08], [-1.92, -1.94, 18.12], [-1.9, 0.0, 7.53], [-3.8, -5.81, 8.28], [-3.79, -0.0, 10.49], [-5.68, -5.81, 11.61], [-1.91, 0.0, 13.79], [-3.79, -5.81, 14.9], [-3.84, -0.02, 17.01], [-5.72, -5.96, 18.17], [-9.48, -3.87, 7.53], [-7.58, -1.94, 8.28], [-0.0, -0.0, 10.49], [-9.47, -1.94, 11.61], [-9.47, -3.87, 13.79], [-7.57, -1.95, 14.88], [-11.3, -3.89, 17.08], [-9.41, -1.81, 18.13], [-5.7, -4.97, 30.62], [-3.03, 0.91, 30.9], [-6.78, -2.01, 30.56], [-3.91, -5.9, 28.89], [-5.84, -4.94, 28.63], [-4.91, -2.99, 28.75], [-1.07, -0.11, 26.71], [-3.93, -5.92, 26.79], [-5.8, -4.92, 26.56], [-2.97, 0.89, 24.9], [-1.07, -0.06, 24.64], [-7.69, -3.92, 24.71], [-5.79, -4.91, 22.81], [-2.98, 0.89, 22.85], [-6.75, -1.97, 22.51], [-3.92, -5.85, 20.83], [-5.79, -4.8, 20.79], [-4.83, -2.88, 20.79], [-9.49, -3.04, 30.62], [-6.81, 2.85, 30.9], [-3.0, -3.95, 30.56], [-7.69, -3.97, 28.89], [-9.62, -3.01, 28.63], [-8.69, -1.05, 28.75], [-4.85, 1.83, 26.71], [-7.71, -3.99, 26.79], [-9.59, -2.99, 26.56], [-6.75, 2.83, 24.89], [-4.85, 1.88, 24.64], [-3.9, -5.86, 24.7], [-9.6, -2.97, 22.8], [-6.75, 2.85, 22.83], [-2.95, -3.94, 22.51], [-7.68, -3.92, 20.87], [-9.59, -3.0, 20.77], [-8.68, -1.04, 20.78], [-3.81, -1.1, 30.62], [-4.92, -2.96, 30.9], [-4.89, 1.86, 30.56], [-2.01, -2.03, 28.89], [-3.94, -1.07, 28.63], [-3.01, 0.89, 28.75], [-2.96, -3.98, 26.71], [-2.03, -2.05, 26.79], [-3.91, -1.05, 26.56], [-4.86, -2.98, 24.89], [-2.95, -3.93, 24.64], [-5.8, -0.06, 24.7], [-3.93, -1.03, 22.71], [-4.85, -2.98, 22.83], [-4.83, 1.89, 22.52], [-1.99, -1.98, 20.89], [-3.85, -0.97, 20.66], [-2.9, 0.96, 20.78], [-7.6, 0.84, 30.62], [-8.7, -1.03, 30.9], [-1.1, -0.08, 30.56], [-5.8, -0.09, 28.89], [-7.73, 0.87, 28.63], [-6.8, 2.82, 28.75], [-6.74, -2.05, 26.71], [-5.82, -0.11, 26.79], [-7.7, 0.89, 26.56], [-8.64, -1.05, 24.9], [-6.74, -1.99, 24.63], [-2.01, -1.99, 24.7], [-7.66, 0.89, 22.71], [-8.62, -1.02, 22.85], [-1.06, -0.01, 22.52], [-5.79, -0.04, 20.81], [-7.71, 0.9, 20.65], [-6.73, 2.83, 20.78]], "largest_force_eV_per_A": 0.046}, "notes_on_the_results": {"warnings": [""]}, "run_times": ["structure search with the learned potential PET-MAD and D3 (112 atoms): 171 s on 16 vCPUs (Intel Xeon).", "r²SCAN+rVV10 relaxation of a slab in our DFT code, 2 runs (72 to 112 atoms): 118 to 429 s each on 16 vCPUs (AMD EPYC).", "r²SCAN+rVV10 single point of a slab in our DFT code, 2 runs (72 to 112 atoms): 100 to 299 s each on 16 vCPUs (Intel Xeon).", "r²SCAN+rVV10 relaxation of a slab in our DFT code (40 atoms): 233 s on 16 vCPUs (AMD EPYC).", "r²SCAN+rVV10 single point of a slab in our DFT code (40 atoms): 146 s on 16 vCPUs (Intel Xeon).", "r²SCAN+rVV10 single point of a slab in our DFT code, 2 runs (72 to 112 atoms): 51 to 308 s each on 16 vCPUs (AMD EPYC, Intel Xeon).", "r²SCAN+rVV10 single point of a slab in our DFT code, 2 runs (40 atoms): 366 to 531 s each on 8 vCPUs (Intel Xeon).", "r²SCAN+rVV10 relaxation of a slab in our DFT code (40 atoms): 197 s on 8 vCPUs (Intel Xeon)."]}